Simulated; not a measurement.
{"formula": "MgAgZn3", "space_group": "P2_1/m", "property": "Bader charges", "method": {"name": "r²SCAN, with Bader's analysis of the density", "program": "our DFT code", "known_error": "In our tests on over 100 crystals, our DFT code's and VASP's mean charges of an element differed by 0.01 e in the median, and by about 0.3 e at most, in perchlorates, where our DFT code's match a calculation with all the electrons."}, "notes": ["Sites are numbered by element in the order of the structure's list, and are given only where an element's atoms differ by 0.05 e or more.", "A Bader charge is not an oxidation state: in a salt it's usually smaller, and in an alloy it also counts how the atoms share the space.", "Our own script averages the atoms' charges, and gives any maximum of the density on a bond between two like atoms of a non-metal or metalloid to those atoms.", "Electrons between the atoms, as in an electride, count as an atom's unless the density has a maximum there."], "values": {"mean_charges_e": {"Mg": 1.56, "Ag": -0.66, "Zn": -0.3}, "charges_of_unlike_sites_e": {"Zn1": -0.7, "Zn2": -0.1}, "mean_basin_volumes_Å3": {"Mg": 6.8, "Ag": 22.2, "Zn": 17.5}}, "structure": {"cell": {"a": 5.093, "b": 5.063, "c": 6.354, "beta": 94.61}, "sites": [["Mg", "2e", 0.1159, 0.25, 0.3488], ["Ag", "2e", 0.9012, 0.25, 0.8979], ["Zn", "2e", 0.6203, 0.25, 0.5352], ["Zn", "4f", 0.3651, 0.0046, 0.8124]], "relaxed_in": "r²SCAN", "starting_structure": "a calculated one from the Alexandria database"}, "ground_state": {"method": "r²SCAN", "program": "our DFT code", "energy_above_hull_meV_per_atom": 56, "magnetic_order": "none"}, "run_times": {"this_property": ["Our DFT code, r²SCAN single point with Bader charges (10 atoms, 560 k-points): 15 s on 16 vCPUs (AMD EPYC)."]}}